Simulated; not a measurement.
{"formula": "Ag2CdPuO6", "space_group": "R-3", "property": "band gap", "method": {"name": "HSE06, without phonons or spin–orbit coupling", "program": "dft"}, "notes": ["HSE06 exaggerates a metal's splitting of the spins, and can make a half-metal of one that really has no such gap, or no moments.", "The calculation keeps the crystal's symmetry, so it could miss a gap that needs orbitals or charges to order, or atoms to pair.", "The remaining notes are on the crystal's structure and ground state.", "A partly filled 5f shell has several states in r²SCAN, and a calculation can end in one that is up to 0.1 eV per atom above the lowest, with another gap and another ranking of the magnetic orders.", "r²SCAN puts the filled 5f levels of plutonium too high and the empty ones too low, which can close a gap, and then makes its magnetic order unreliable.", "Without a U, r²SCAN can turn an insulating oxide or halide with moments into a metal.", "r²SCAN can give a metal moments that are too large, or that the real one lacks, and can choose the wrong order."], "caution": "Some of these results are doubtful; see the notes after them.", "values": {"band_gap_eV": 0.0, "gap_of_one_spin_eV": 3.07}, "structure": {"cell": {"a": 5.691, "c": 14.435}, "sites": [["Ag", "6c", 0, 0, 0.2552], ["Cd", "3a", 0, 0, 0], ["Pu", "3b", 0, 0, 0.5], ["O", "18f", 0.0294, 0.4013, 0.2471]], "relaxed_in": "r²SCAN", "starting_structure": "a calculated one from the Alexandria database"}, "ground_state": {"method": "r²SCAN", "program": "dft", "energy_above_hull_meV_per_atom": 102, "band_gap_eV": 0.0, "band_gap_with_spin_orbit_eV": 0.0, "magnetic_order": "ferromagnetic"}, "notes_on_the_results": {"notes": ["It is a half-metal in HSE06: the minority spin has a gap of 3.07 eV, with the Fermi level about 0.3 eV above the gap's lower edge.", "HSE06's state is the lower of two that were found with the d or f orbitals filled differently, by 3 meV per atom.", "In r²SCAN it is a half-metal too.", "The remaining notes are on the crystal's structure and ground state.", "The ground state's moments on plutonium are the spins alone, without the orbital moments that spin–orbit coupling brings. The real moments on plutonium, and their order, may be quite different, or they may vanish.", "Spin–orbit coupling takes the ground state's density of states at the Fermi level from 0.41 to 0.60 per eV per atom. So large a change may come from a sharp peak, and is then unreliable."], "on_the_method": {"known_error": "In our tests HSE06 and r²SCAN disagreed on which magnets are half-metals, as on Co₂MnSi and Co₂FeSi, and we have no test of one spin's gap against measurement."}}, "run_times": {"this_property": ["HSE06 single point with band energies, 4 runs (10 atoms, 5×5×5 k-mesh, spin-polarised): from 2.7 min to 11 min (both of those: bands at 8 k-points) on 16 vCPUs (AMD EPYC), summing to 26 min.", "PBEsol+U single point, 5 runs (10 atoms, 25 k-points, spin-polarised): 4 to 8 s each on 4 vCPUs (AMD EPYC), summing to 26 s.", "PBEsol+U search for the lowest filling of the orbitals (10 atoms, 25 k-points, spin-polarised, light settings): 7 s on 4 vCPUs (AMD EPYC).", "HSE06 single point with band energies, with its SCF unconverged, 2 runs (10 atoms, 5×5×5 k-mesh, bands at 8 k-points, spin-polarised): 91 s to 3.5 min each on 16 vCPUs (AMD EPYC).", "Together these used 8.2 vCPU-hours."]}}